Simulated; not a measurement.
{"formula": "BaTi4N6", "space_group": "Cmcm", "property": "relaxed structure and formation energy", "method": {"name": "r²SCAN", "program": "dft", "known_error": "On compounds other than oxides and halides in our tests, it missed measured formation enthalpies by 0.06 eV per atom and volumes by 1.6% on average. Its competing phases and elements may have used any of our builds. Put on one zero, their energies agreed within 0.13 meV per atom in nine of ten, but about one magnetic run in fifty ended in another state."}, "notes": ["The hull is built from a list of measured and predicted phases of these elements, in the same method. Most of those were relaxed by a learned potential and then loosely by DFT, which in a few left the potential's cell as it was.", "In our tests the cohesive energies of 22 transition metals missed by 0.4 eV per atom on average, and a compound carries its elements' errors in proportion.", "A label such as Ti1 counts that element's sites, in the structure's order.", "The formation energy is relative to bcc Ba, ω-Ti (lower in r²SCAN than its usual form) and N₂ molecules.", "Our list of phases has no other structure of this formula, so none was compared."], "caution": "Some of these results are doubtful; see the notes after them.", "values": {"formation_energy_eV_per_atom": -1.503, "energy_above_hull_meV_per_atom": 137, "cohesive_energy_eV_per_atom": 6.0, "band_gap_eV": 0.55, "gap_is_direct": false, "least_direct_gap_eV": 0.8, "density_g_per_cm3": 5.43, "volume_Å3_per_atom": 11.48, "magnetic_order": "none", "dimensions_of_bonding": 3, "is_polar": false, "nearest_neighbours_Å": {"Ti–N": 1.88, "Ba–N": 2.64}, "neighbours": {"Ba": "9 N at 2.64 to 2.97 Å", "Ti1": "6 N at 1.93 to 2.40 Å, 7 Ti at 3.06 to 3.29 Å and 1 Ba at 3.21 Å [TiN₆ octahedron, uneven bonds, angles 77 to 105°]", "Ti2": "6 N (1 at 1.88 and 5 at 2.11 to 2.33 Å) and 10 Ti at 3.03 to 3.29 Å [TiN₆ octahedron, uneven bonds, angles 86 to 99°]", "N1": "6 Ti (4 at 2.15 and 2 at 2.40 Å)", "N2": "2 Ti at 1.93 Å (159° apart) and 3 Ba (2 at 2.64 and 1 at 2.94 Å)", "N3": "5 Ti (2 at 2.11, 2 at 2.23 and 1 at 2.33 Å) and 1 Ba at 2.97 Å", "N4": "3 Ti (1 at 1.88 and 2 at 1.99 Å) and 2 Ba at 2.69 Å"}, "shortest_distances_of_other_pairs_Å": {"Ba–Ba": 3.06}, "lowest_mixture_of_other_formulas": [{"formula": "Ti8N9", "space_group": "P-1", "share_of_atoms": 0.58, "formation_energy_eV_per_atom": -1.872, "structure_is_from": "our own calculations"}, {"formula": "BaTiN2", "space_group": "P4/nmm", "share_of_atoms": 0.364, "formation_energy_eV_per_atom": -1.525, "structure_is_by_analogy": true}, {"formula": "N2", "space_group": "Pa-3", "share_of_atoms": 0.057, "formation_energy_eV_per_atom": -0.016, "structure_is_from": "the Materials Project"}], "energy_above_that_mixture_meV_per_atom": 137}, "structure": {"cell": {"a": 3.055, "b": 10.178, "c": 16.237}, "sites": [["Ba", "4c", 0, 0.1519, 0.25], ["Ti", "8f", 0, 0.1022, 0.6331], ["Ti", "8f", 0, 0.3701, 0.5458], ["N", "4a", 0, 0, 0], ["N", "4c", 0, 0.8631, 0.25], ["N", "8f", 0, 0.2618, 0.0804], ["N", "8f", 0, 0.4768, 0.64]], "relaxed_in": "r²SCAN", "before_relaxation": {"source": "a guess, made by putting other elements into a known structure and scaling its cell", "space_group": "Cmcm", "cell": {"a": 3.083, "b": 10.25, "c": 16.159}, "sites": [["Ba", "4c", 0, 0.1512, 0.25], ["Ti", "8f", 0, 0.1049, 0.6373], ["Ti", "8f", 0, 0.3703, 0.5492], ["N", "4a", 0, 0, 0], ["N", "4c", 0, 0.8325, 0.25], ["N", "8f", 0, 0.2627, 0.0819], ["N", "8f", 0, 0.4728, 0.6519]]}}, "notes_on_the_results": {"notes": ["DFT reaches this structure both by itself and after a learned potential has taken the relaxation's first steps. No distortion of lower symmetry was looked for, except any that an order of spins or orbitals brings, so the crystal may be unstable against one.", "With a gap as narrow as this crystal's, r²SCAN can put the wrong valley lowest, as it does in Ge.", "Through its 9 N, Ba shares faces with 2 Ba and 2 Ti, edges with 8 Ti, and corners with 4 Ba and 6 Ti. Through its 6 N, Ti1 shares a face with 1 Ba, edges with 2 Ba and 7 Ti, and corners with 2 Ba and 4 Ti (Ti–N–Ti 159 to 180°). Through its 6 N, Ti2 shares edges with 2 Ba and 10 Ti, and corners with 1 Ba and 4 Ti (Ti–N–Ti 173 to 180°).", "No lower state came from starting with parallel or opposed spins.", "The band gap is indirect, from a point near k = (0.18, 0, 0.08) to a point near k = (0, 0.67, 0). The least direct gap lies at the zone-boundary point k = (0, 1, 0). Here k is in the reciprocal axes of the conventional cell.", "At its size, the gap in r²SCAN is typically 20 to 40% too narrow, by our tests, and can be under half the real one."]}, "run_times": {"relaxation_and_ground_state": ["The learned potential PET-MAD, first guess at the structure, which DFT may not use (22 atoms): 15 s on 4 vCPUs (Intel Xeon).", "r²SCAN single point, 6 runs (22 atoms): from 14 s (48 k-points, light settings) to 36 s (48 k-points, spin-polarised, light settings) on 4 vCPUs (AMD EPYC), summing to 2.5 min.", "r²SCAN relaxation, 2 runs (22 atoms, 7 steps): 13 s (40 k-points) and 18 s (80 k-points) on 16 vCPUs (AMD EPYC).", "r²SCAN single point with band energies, 2 runs (22 atoms, 80 k-points): 9 s (bands at 29 k-points) and 16 s (bands at 103 k-points) on 16 vCPUs (AMD EPYC).", "Together these used 26 vCPU-minutes."]}}